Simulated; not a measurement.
{"formula": "BaAsS3", "space_group": "P2_1/c", "property": "Bader charges", "method": {"name": "r²SCAN+rVV10, with Bader's analysis of the density", "program": "our DFT code", "known_error": "In our tests on over 100 crystals, our DFT code's and VASP's mean charges of an element differed by 0.01 e in the median, and by about 0.3 e at most, in perchlorates, where our DFT code's match a calculation with all the electrons."}, "notes": ["Sites are numbered by element in the order of the structure's list, and are given only where an element's atoms differ by 0.05 e or more.", "A Bader charge is not an oxidation state: in a salt it's usually smaller, and in an alloy it also counts how the atoms share the space.", "Our own script averages the atoms' charges, and gives any maximum of the density on a bond between two like atoms of a non-metal or metalloid to those atoms.", "The remaining notes are on the crystal's structure and ground state.", "The gap in r²SCAN+rVV10 is typically 20 to 30% too narrow, by our tests."], "structure": {"cell": {"a": 6.866, "b": 7.967, "c": 11.944, "beta": 123.69}, "sites": [["Ba", "4e", 0.2004, 0.1068, 0.247], ["As", "4e", 0.1303, 0.6149, 0.0685], ["S", "4e", 0.1118, 0.1971, 0.95], ["S", "4e", 0.2972, 0.6976, 0.9698], ["S", "4e", 0.3517, 0.5114, 0.2665]], "relaxed_in": "r²SCAN+rVV10", "starting_structure": "a calculated one from the Alexandria database"}, "values": {"mean_charges_e": {"Ba": 1.54, "As": 0.92, "S": -0.82}, "charges_of_unlike_sites_e": {"S1": -0.85, "S2": -0.82, "S3": -0.8}, "mean_basin_volumes_Å3": {"Ba": 26.8, "As": 15.2, "S": 31.3}}, "ground_state": {"method": "r²SCAN+rVV10", "program": "our DFT code", "energy_above_hull_meV_per_atom": 5, "magnetic_order": "none"}, "run_times": {"this_property": ["Our DFT code, r²SCAN+rVV10 single point with Bader charges (20 atoms, 72 k-points): 17 s on 16 vCPUs (AMD EPYC)."]}}